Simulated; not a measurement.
{"formula": "K2Ru3O8", "space_group": "C2/m", "property": "refractive index and optical absorption", "method": {"name": "r²SCAN by independent particles, moved to HSE06's gap, without excitons, local fields, phonons or spin–orbit coupling", "program": "dft", "known_error": "We have no test on magnets, and in our tests on 54 other crystals with direct gaps over 1.2 eV, it missed the refractive index measured below the gap by 3% on average."}, "notes": ["The onsets share the error of HSE06's gap. In our one test on a magnet of a 4d or 5d metal HSE06's gap was about 2 eV wider than the measured one, and in 44 magnetic insulators of 3d metals it missed by 0.7 eV on average.", "The remaining notes are on the crystal's structure and ground state.", "r²SCAN can choose the wrong magnetic order, or give one to a crystal that really has none."], "caution": "Some of these results are doubtful; see the notes after them.", "structure": {"cell": {"a": 12.583, "b": 6.249, "c": 5.175, "beta": 108.93}, "sites": [["K", "4i", 0.2726, 0, 0.8302], ["Ru", "2a", 0, 0, 0], ["Ru", "4h", 0, 0.2641, 0.5], ["O", "4i", 0.0804, 0, 0.3966], ["O", "4i", 0.4047, 0, 0.5203], ["O", "8j", 0.0837, 0.2167, 0.8799]], "relaxed_in": "r²SCAN", "starting_structure": "a calculated one from the Alexandria database"}, "values": {"refractive_index_at_long_wavelengths": 2.92, "electronic_permittivity": 8.54, "refractive_index_at_589_nm": 2.6, "refractive_index_at_589_nm_by_polarisation": {"at 9° from c": 2.5, "nearly perpendicular to the bc plane": 2.15, "along b": 3.25}, "birefringence_at_long_wavelengths": 1.494, "birefringence_at_589_nm": 1.098, "abbe_number": null, "onset_of_direct_absorption_at_1_per_μm_eV": 1.47, "onset_above_band_gap_eV": 0.05, "onset_of_direct_absorption_at_10_per_μm_eV": 1.47, "direct_absorption_at_589_nm_per_μm": 23, "efficiency_of_an_ideal_solar_cell_0.5_μm_thick_by_direct_absorption_percent": 30.9}, "ground_state": {"method": "r²SCAN", "program": "dft", "energy_above_hull_meV_per_atom": 52, "magnetic_order": "antiferromagnetic"}, "notes_on_the_results": {"notes": ["Every transition is moved up by 1.16 eV, which makes the least direct gap 1.47 eV, as in HSE06. The band gap in HSE06 is 1.42 eV, and without phonons nothing is absorbed between the two.", "The transition across r²SCAN's least direct gap is weak: its Kane energy 2|p|²/m is 0.09 eV, as a mean over polarisations. No transition at that point up to 3.0 eV higher has a mean Kane energy of 1 eV. But absorption is strong just above that gap, so the transition across the least direct gap doesn't describe the edge.", "Some polarisation reaches 1 per μm at 1.47 eV, and at 2.05 eV all of them do, a spread of 0.58 eV. The first polarisation lies along b and the last perpendicular to the bc plane, 89° apart.", "Up to 8 eV, the mean ε₂, smoothed by 0.1 eV, has peaks of 15 at 1.6 eV, 7.0 at 2.7 eV and 4.2 at 4.7 eV.", "Light of 589 nm lies above the direct gap, so the index there is the real part of a complex one, which we haven't tested and which can change fast with the wavelength. The mean index rises by 0.1245 from 656 to 486 nm, for an Abbe number of 12.9, which doesn't count, since the crystal absorbs at or near those wavelengths.", "Sunlight (AM1.5G) offers 32.2 mA/cm² above the band gap of 1.42 eV, of which a film 500 nm thick on a mirror, with no reflection at its front, absorbs 30.1 by direct transitions. With only the radiative loss of a perfect absorber with that gap, a film's efficiency would be 30.9%. That is as uncertain as the absorption near the edge.", "The shift exceeds the gap that it corrects, so the strength of the absorption near the edge is uncertain. Where that absorption is strong, the index is uncertain too, even at long wavelengths. In a magnet one shift for all transitions is crude, and those within an ion's own shell, which colour many such crystals, are missing.", "HSE06 can hold up moments and open a false gap in a compound of a 4d or 5d metal that is really a metal, as many ruthenates and molybdates are.", "The remaining notes are on the crystal's structure and ground state.", "Without a U, the gap in r²SCAN of a compound with moments on an open d shell can be several times too narrow.", "The ground state leaves out spin–orbit coupling, which is strong on Ru, and can change or remove the moments, and with them the order and any gap."]}, "run_times": {"this_property": ["HSE06 single point with band energies, 2 runs (26 atoms, 24 k-points, bands at 5 k-points, spin-polarised): 2.1 to 2.6 min each on 16 vCPUs (Intel Xeon).", "PBEsol+U single point, 6 runs (26 atoms, 8 k-points, spin-polarised): 7 to 30 s each on 4 vCPUs, summing to 84 s.", "PBEsol+U search for the lowest filling of the orbitals (26 atoms, 8 k-points, spin-polarised, light settings): 4.9 min on 4 vCPUs (Intel Xeon).", "r²SCAN single point with independent-particle optics (26 atoms, 105 k-points, 225 bands, k·p interpolation between the k-points, spin-polarised): 4.0 min on 16 vCPUs (Intel Xeon).", "r²SCAN single point with independent-particle optics (26 atoms, 105 k-points, 1 k-point for the optics, 61 empty bands, spin-polarised): 64 s on 16 vCPUs (Intel Xeon).", "Together these used 3.0 vCPU-hours."]}}